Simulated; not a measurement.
{"formula": "RaAgAmSe3", "space_group": "Cmcm", "property": "electric field gradients and quadrupole couplings", "method": {"name": "r²SCAN+rVV10", "program": "dft", "known_error": "In our tests on 74 crystals, none a known magnet or with a U, 83 quadrupole couplings lay typically 10% from the measured ones, but small ones can be far off, and in four salts with nearly degenerate d orbitals Fe's Mössbauer splittings were mostly 1.6 to 3 times too large."}, "notes": ["The gradients are for atoms at rest. Vzz is the tensor's principal value of largest size. A site's number counts its element's sites in the structure's order.", "Spin–orbit coupling is left out, which can move the gradients at and beside Am. In our tests it moved some heavy elements' by next to nothing, and Bi's in Bi₂Se₃ by over half.", "We haven't compared a gradient at Ra with measurement, so the known error doesn't cover it.", "The gradients are those of the magnetic state, whose order, uneven filling of the orbitals or slight distortion can give a site a gradient or an asymmetry that the structure's symmetry forbids. Where it makes a site's atoms differ, the largest is given.", "The remaining notes are on the crystal's structure and ground state.", "Nearly all the compounds of Am and Ra from which the hull is built are copies of like elements' compounds, so a missing competing phase is likelier than usual.", "A partly filled 5f shell has several states in r²SCAN, and a calculation can end in one that is up to 0.1 eV per atom above the lowest, with another gap and another ranking of the magnetic orders. In our tests against measurement, r²SCAN bound trivalent americium too weakly, by about 0.8 eV for each Am atom, and tetravalent by 0.4. So it can make americium divalent where it really isn't.", "The ground state's moments on americium are the spins alone, without the orbital moments that spin–orbit coupling brings. In trivalent americium, the usual kind, the orbital moment cancels the spin, so americium may really have no moment.", "r²SCAN puts the filled 5f levels of americium too high and the empty ones too low, which can close a gap, and then makes its magnetic order unreliable.", "r²SCAN+rVV10 can give a metal moments that are too large, or that the real one lacks, and can choose the wrong order."], "caution": "Some of these results are doubtful; see the notes after them.", "structure": {"cell": {"a": 4.36, "b": 14.369, "c": 10.829}, "sites": [["Ag", "4c", 0, 0.4683, 0.25], ["Ra", "4c", 0, 0.7489, 0.25], ["Am", "4a", 0, 0, 0], ["Se", "4c", 0, 0.0751, 0.25], ["Se", "8f", 0, 0.3647, 0.0498]], "relaxed_in": "r²SCAN+rVV10", "starting_structure": "a guess, made by putting other elements into another crystal's structure, with its cell estimated from like compounds, by learned potentials and a fit to DFT's volumes"}, "values": {"sites": {"Ag": {"Vzz_1e21_V_per_m2": -2.52, "asymmetry": 0.61, "Vzz_axis": "along c"}, "Ra": {"Vzz_1e21_V_per_m2": 2.21, "asymmetry": 0.47}, "Am": {"Vzz_1e21_V_per_m2": null}, "Se1": {"Vzz_1e21_V_per_m2": -7.27, "asymmetry": 0.8}, "Se2": {"Vzz_1e21_V_per_m2": 9.45, "asymmetry": 0.09}}}, "ground_state": {"method": "r²SCAN+rVV10", "program": "dft", "energy_above_hull_meV_per_atom": 0, "magnetic_order": "ferromagnetic"}, "notes_on_the_results": {"notes": ["In 10²¹ V/m², Vzz comes out as +8.9 (asymmetry 0.07) at Am. That isn't given as a value, since the f shell may be partly filled, and this calculation can't be relied on for which of its orbitals are filled.", "By Löwdin's projections, Ag's d orbitals hold 9.82 electrons, and dxy + dx²−y² − (dxz + dyz)/2 − dz² is +0.01, with z along the axis of Vzz. These counts move charge from anions to cations, so they compare only between sites with like neighbours, and to about 0.03 electron. A positive imbalance makes Vzz more positive, but uneven p orbitals, which aren't counted, often outweigh it.", "At Ra, Se1 and Se2, a coarser mesh of k-points may change the gradient by up to a quarter, or by 0.04 × 10²¹ V/m² where it is small."]}, "run_times": {"this_property": ["r²SCAN+rVV10 single point with electric field gradients, 2 runs (12 atoms, spin-polarised): 99 s (288 k-points) and 3.8 min (600 k-points) on 16 vCPUs (Intel Xeon).", "r²SCAN+rVV10 single point (12 atoms, 288 k-points, spin-polarised): 3.8 min on 16 vCPUs (Intel Xeon).", "Together these used 2.5 vCPU-hours."]}}